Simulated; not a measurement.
{"formula": "Ca3GeBr8", "space_group": "R-3m", "property": "refractive index and optical absorption", "method": {"name": "r²SCAN+rVV10 by independent particles, moved to HSE06's gap, without excitons, local fields, phonons or spin–orbit coupling", "program": "dft", "known_error": "In our tests on 54 crystals with direct gaps over 1.2 eV, it missed the refractive index measured below the gap by 3% on average, while Abbe numbers were about a quarter too high, and absorption near the edge was often only half the measured."}, "notes": ["Local fields would lower the index and the absorption most for light polarised perpendicular to its layers. In our tests on four layered semiconductors, that index less the one within the layers was 0.2 to 0.6 too high, so a large birefringence may be half the real one, and a small one many times too small or of the wrong sign.", "The onsets rest on HSE06's gap, which is too narrow in such halides, and leave out excitons, which lower a real edge and so take back part of that error. In our tests on five, that gap lay from 1.5 eV under the measured edge of absorption to 0.3 above it.", "Coordinates of k are in the reciprocal axes of the conventional cell.", "The remaining notes are on the crystal's structure and ground state.", "The gap of a halide in r²SCAN+rVV10 is typically 25 to 35% too narrow, by our tests."], "values": {"refractive_index_at_long_wavelengths": 1.93, "electronic_permittivity": 3.74, "refractive_index_at_589_nm": 2.0, "refractive_index_at_589_nm_by_polarisation": {"across c": 2.02, "along c": 1.96}, "birefringence_at_long_wavelengths": 0.054, "birefringence_at_589_nm": 0.061, "abbe_number": 21, "onset_of_direct_absorption_at_1_per_μm_eV": 4.36, "onset_above_band_gap_eV": 0.31, "onset_of_direct_absorption_at_10_per_μm_eV": 4.42, "direct_absorption_at_589_nm_per_μm": 0, "efficiency_of_an_ideal_solar_cell_0.5_μm_thick_by_direct_absorption_percent": 0.0}, "structure": {"cell": {"a": 8.355, "c": 18.749}, "sites": [["Ca", "9d", 0.5, 0, 0.5], ["Ge", "3b", 0, 0, 0.5], ["Br", "6c", 0, 0, 0.2502], ["Br", "18h", 0.163, 0.837, 0.5831]], "relaxed_in": "r²SCAN+rVV10", "starting_structure": "a calculated one from the Alexandria database"}, "ground_state": {"method": "r²SCAN+rVV10", "program": "dft", "energy_above_hull_meV_per_atom": 5, "magnetic_order": "none"}, "notes_on_the_results": {"notes": ["Every transition is moved up by 0.57 eV, which makes the least direct gap 4.36 eV, as in HSE06. The band gap in HSE06 is 4.06 eV, and without phonons nothing is absorbed between the two.", "The transition across r²SCAN+rVV10's least direct gap, at the zone-boundary point k = (0.5, 0, 0.5), is allowed: its Kane energy 2|p|²/m is 2.22 eV, as a mean over polarisations (3.1 across c and 0.49 along c).", "Up to 11 eV, the mean ε₂, smoothed by 0.1 eV, has 5 peaks, of which the lowest in energy and the most prominent are 3.9 at 5.0 eV, 4.6 at 6.1 eV, 4.8 at 9.0 eV and 3.3 at 10.1 eV.", "The remaining notes are on the crystal's structure and ground state.", "The crystal's relaxation began in space group C2/m with 12 atoms in the primitive cell, and ended within 0.03 Å of the higher symmetry of space group R-3m."]}, "run_times": {"this_property": ["HSE06 single point with band energies (12 atoms, 16 k-points, bands at 4 k-points): 24 s on 16 vCPUs (Intel Xeon).", "r²SCAN+rVV10 single point with independent-particle optics (12 atoms, 48 k-points, 131 bands, k·p interpolation between the k-points): 3.0 min on 4 vCPUs (Intel Xeon).", "r²SCAN+rVV10 single point with independent-particle optics (12 atoms, 48 k-points, 1 k-point for the optics, 47 empty bands): 31 s on 4 vCPUs (AMD EPYC).", "Together these used 20 vCPU-minutes."]}}